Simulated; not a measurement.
{"formula": "MgHfRh2", "space_group": "Fm-3m", "property": "orbital make-up of the electronic states", "method": {"name": "r²SCAN, with Löwdin's projections of the states", "program": "our DFT code", "known_error": "In our tests on 61 crystals, our DFT code and VASP agreed within 0.05 eV on a centre and 1 point on a share nine times in ten, but another choice of orbitals often changes a share by 10 to 60% of itself, and typically moves a centre by 0.1 eV, or by 0.3 for an early metal's d and 0.7 for a metal's p."}, "notes": ["Our DFT code projects the states on free atoms' orbitals, made orthogonal by Löwdin's method, and our own script averages over energy, so counts and shares are approximate.", "A shell's centre is the mean energy of the middle 80% of its filled states, over all its element's atoms, and its marks are the means around their 10% and 90% points. Its count includes its share of the bonds, so a formally empty shell has one too.", "Energies are from the Fermi level, and states are counted down to −12 eV, or −17 for Hf 5d. A shell may have gaps between its marks, so its centre is a mean and needn't be a level. Weight in a distant band can pull a mark far out, and the centre too.", "Densities of states are of both spins, and are converged to about 5%, except beside narrow peaks and in dips. Those at the Fermi level are averaged over about 0.1 eV, so beside a steep edge they take in its tail.", "The rest of the states lies in shells that aren't named, such as most elements' outer s, or in no orbital, as between the atoms. Most metals' empty p shells aren't projected on, so their neighbours' counts and shares take in part of that weight.", "These states are calculated without spin–orbit coupling, which would split Hf 5d."], "structure": {"cell": {"a": 6.329}, "sites": [["Mg", "4a", 0, 0, 0], ["Hf", "4b", 0.5, 0.5, 0.5], ["Rh", "8c", 0.25, 0.25, 0.25]], "relaxed_in": "r²SCAN", "starting_structure": "a calculated one from the Open Quantum Materials Database"}, "values": {"filled_shells": {"Hf 5d": {"electrons_per_atom": 3.0, "centre_eV": -3.23, "lower_mark_eV": -5.0, "upper_mark_eV": -0.9}, "Rh 4d": {"electrons_per_atom": 8.5, "centre_eV": -3.09, "lower_mark_eV": -4.6, "upper_mark_eV": -1.8}}, "states_at_the_fermi_level_per_eV_per_atom": 0.2, "mean_states_per_eV_per_atom_in_ranges_from_the_fermi_level": {"−1.5 to 0 eV": 0.34, "−0.3 to 0 eV": 0.13, "0 to 0.3 eV": 0.32, "0 to 1.5 eV": 0.55}, "shares_at_the_fermi_level_percent": {"Hf 5d": 41, "Rh 4d": 31, "the rest": 28}, "states_at_the_fermi_level_per_eV_per_atom_of_its_element": {"Hf 5d": 0.33, "Rh 4d": 0.13}}, "ground_state": {"method": "r²SCAN", "program": "our DFT code", "energy_above_hull_meV_per_atom": 0, "magnetic_order": "none"}, "notes_on_the_results": {"notes": ["Within 1.5 eV of the Fermi level the density of states, per eV and atom and averaged over about 0.1 eV, is highest (0.77) at +0.50 eV. Within 1.5 eV of the Fermi level it is lowest (0.13) at −0.15 eV."]}, "run_times": {"this_property": ["Our DFT code, r²SCAN single point with density of states (4 atoms, 10×10×10 k-mesh, 18×18×18 k-mesh for the density of states): 13 s on 4 vCPUs (AMD EPYC)."]}}